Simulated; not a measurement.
{"formula": "Zn2SiO4", "space_group": "Pnma", "property": "point defect", "of": {"defect": "interstitial H"}, "method": {"name": "DD-RSH-CAM supercell at one k-point, with the atoms held where r²SCAN left them after a search in PBEsol, and corrected for its size", "program": "VASP 6.6.1, with our DFT code for the band gap and the permittivities, and pydefect 0.10.1 for the correction", "known_error": "Hydrogen's levels were 0.13 eV from measured ones on average in eight semiconductors, though in wide gaps it came out deep where a shallow state is also seen."}, "notes": ["Charges from +1 to −1 were calculated, in a supercell of 112 atoms whose images lie 12.1 Å apart. There, at one mean-value k-point, away from Γ, VASP relaxed twelve defect structures with PBEsol, and then, with r²SCAN, the best at each charge that the defect held. A relaxation stops, often at its first step in the second functional, once it is predicted to gain under 4 meV more in the first or 8 meV in the second, and that gain is counted. One that runs out of steps may have up to 50 meV left. The size correction (after Kumagai and Oba) uses a static permittivity of 6.2 to 6.8 by axis.", "Only its likeliest places were calculated, so a lower one may have been missed. Only the nearest neighbours are listed, so longer bonds may be left out.", "In our tests on nine oxides of Zn, Cd or main-group metals, DD-RSH-CAM's gap was always wider than the measured one, by 0.7 eV on average. So this gap may be too wide, and levels may lie nearer one edge or both than is given.", "The remaining notes are on the crystal's structure and ground state.", "The measured crystal that matches it was made under high pressure, and may be only metastable at normal pressure.", "A real form can lie above another if it is made at high pressure or temperature. DFT can also misrank two forms, as r²SCAN puts rutile above anatase, and hcp Co above bcc.", "The gap in r²SCAN is typically 20 to 30% too narrow, by our tests."], "caution": "The crystal's structure or ground state is in some doubt; see the notes after the results.", "structure": {"cell": {"a": 10.279, "b": 6.657, "c": 5.064}, "sites": [["Zn", "8d", 0.156, 0.0004, 0.1755], ["Si", "4c", 0.4079, 0.25, 0.1767], ["O", "4c", 0.0606, 0.25, 0.2383], ["O", "4c", 0.3878, 0.25, 0.8567], ["O", "8d", 0.1629, 0.5497, 0.795]], "relaxed_in": "r²SCAN", "starting_structure": "a measured one from the Crystallography Open Database"}, "values": {"host_band_gap_eV": 7.05, "stable_charges": [1, -1], "transition_levels": [{"charges": "+1/-1", "above_valence_band_eV": 6.15, "below_conduction_band_eV": 0.91}]}, "ground_state": {"method": "r²SCAN", "program": "our DFT code", "energy_above_hull_meV_per_atom": 14, "magnetic_order": "none"}, "notes_on_the_results": {"notes": ["VASP then ran DD-RSH-CAM on three of the defect's structures and on the perfect cell, with the atoms held. Those are the states that were stable in r²SCAN or might become so, and the hybrid hasn't tested any other charge. The valence-band top is the perfect cell's highest level, moved by r²SCAN's step from its k-point to the true top, and the gap of 7.1 eV is DD-RSH-CAM's by our DFT code. DD-RSH-CAM's share of exact exchange falls from 100% at short range to 33% at long range, which is the inverse of the crystal's electronic permittivity, and is half way between at 0.3 Å.", "As the Fermi level rises through the gap, the defect's charge goes from +1 to −1. (+1/−1) lies 6.15 eV above the valence-band top and 0.91 eV below the conduction-band bottom. It takes more than one electron at once (negative U), and there the charge 0 lies 0.79 eV higher by a hydrogen-like estimate.", "Counting from the valence-band top, the study from r²SCAN's energies, in HSE06's gap of 4.7 eV, has (+1/−1) at 4.34 eV. That puts (+1/−1) 0.37 eV below HSE06's conduction-band bottom.", "At a charge of +1, it has 1 O at 1.00 Å. At a charge of −1, it has 1 Si at 1.65 Å and 1 Zn at 2.04 Å.", "The remaining notes are on the crystal's structure and ground state.", "The crystal lies 14 meV per atom above another structure of this formula, a measured one (COD 9007627) in space group R-3."]}, "run_times": {"this_property": ["Our DFT code, r²SCAN DFPT permittivity and Born charges with their ground state (28 atoms, 36 k-points, further k-points of its own for the field's response): 27 s on 16 vCPUs (AMD EPYC).", "Our DFT code, RPA@r²SCAN dielectric matrix at one q-point with its ground state (28 atoms, 2 k-points, 1,446 empty bands, 150 eV screening cutoff): 46 s on 16 vCPUs (AMD EPYC).", "Our DFT code, DD-RSH-CAM single point (28 atoms, 18 k-points): 70 s on 16 vCPUs (AMD EPYC).", "Our DFT code, r²SCAN single point (28 atoms, 36 k-points): 15 s on 4 vCPUs (AMD EPYC).", "Our DFT code, HSE06 single point (28 atoms, 18 k-points): 49 s on 16 vCPUs (AMD EPYC).", "Our DFT code, r²SCAN single point with band energies (28 atoms, 64 k-points, bands at 4 k-points): 20 s on 4 vCPUs (AMD EPYC).", "Our DFT code, r²SCAN DFPT Γ-point phonons, permittivity and Born charges with their ground state (28 atoms, 36 k-points, further k-points of its own for the field's response): 82 s on 16 vCPUs (AMD EPYC).", "pydefect, finite-size charge corrections, 14 runs: 2 to 3 s each on 4 vCPUs (AMD EPYC), summing to 36 s.", "Its runs, timed or not, include those on the perfect crystal, and the semilocal search for the defect's structures."]}}